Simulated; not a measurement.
{"formula": "Ti6Al2C", "space_group": "Fm-3m", "property": "plasma frequency and Fermi velocity", "method": {"name": "r²SCAN", "program": "The DFT code and BoltzTraP2 26.3.1", "known_error": "In our tests on 28 metals, its plasma frequencies missed the measured ones by 13% in the median and were mostly too high, most of all in the magnets Fe and FeSn, at 1.7 and 2.6 times the measured."}, "notes": ["BoltzTraP2 interpolated the bands from 72 irreducible k-points. The sums over the Fermi surface are at 300 K, without spin–orbit coupling. The plasma frequency is Drude's, unscreened. All electrons are taken to have one mean free path λ, which isn't calculated. Correlations that make electrons heavier are left out.", "These are the figures of the magnetic order that is given, and can change much with that order."], "caution": "The crystal's structure or ground state is in some doubt; see the notes after the results.", "values": {"plasma_frequency_eV": 1.97, "rms_fermi_velocity_1e5_m_per_s": 1.36, "resistivity_times_mean_free_path_1e-16_ohm_m2": 20.0, "spin_polarisation_of_current_percent": -2}, "structure": {"cell": {"a": 8.228}, "sites": [["Ti", "24e", 0.2549, 0, 0], ["Al", "8c", 0.25, 0.25, 0.25], ["C", "4a", 0, 0, 0]], "relaxed_in": "r²SCAN", "starting_structure": "a calculated one from the Alexandria database"}, "ground_state": {"method": "r²SCAN", "program": "dft", "energy_above_hull_meV_per_atom": 48, "magnetic_order": "ferromagnetic"}, "notes_on_the_results": {"notes": ["The mean plasma frequency is 1.38 eV for the majority spin and 1.41 eV for the minority spin, which add in squares. In these sums the two spins have 0.21 and 1.02 states per eV and atom, with root-mean-square velocities of 2.30 and 1.07 × 10⁵ m/s. With one relaxation time, the current's spin polarisation is 2%, in favour of the minority spin.", "The remaining notes are on the crystal's structure and ground state.", "DFT often gives a metal weak moments that the real one lacks, so this one's may not be real."]}, "run_times": {"this_property": ["r²SCAN single point with band energies (9 atoms, 864 k-points, bands at 29 k-points, spin-polarised): 23 s on 4 vCPUs (AMD EPYC).", "r²SCAN single point with band energies, 2 runs (9 atoms, 864 k-points, spin-polarised): 10 s (bands at 72 k-points) and 20 s (bands at 320 k-points) on 16 vCPUs (AMD EPYC).", "BoltzTraP2, band interpolation and Boltzmann transport, 2 runs (9 atoms, 14 bands): 7 s (29 irreducible k-points) and 7 s (72 irreducible k-points) on 4 vCPUs (AMD EPYC).", "Together these used 10 vCPU-minutes."]}}